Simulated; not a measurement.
{"formula": "Si3N4", "space_group": "P31c", "property": "point defect", "of": {"defect": "Re on Si's site", "site": ["Si", "6c", 0.082, 0.5125, 0]}, "method": {"name": "DD-RSH-CAM supercell at one k-point, with the atoms relaxed from where r²SCAN left them after a search in PBEsol, and corrected for its size, with r²SCAN's changes of energy in a larger supercell of 168 atoms", "program": "VASP 6.6.1, with our DFT code for the band gap and the permittivities, and pydefect 0.10.1 for the correction", "known_error": "Only four levels of V to Ni in semiconductors were checked, which were 0.5 eV from measured ones on average and up to 1.2; those tests had no larger supercell, no relaxation in the hybrid and no 4d or 5d guest. This method failed a later check on impurities of many sorts, though it would have passed without the cases in Ge. It missed 6 of 24 measured levels, and we allowed at most a fifth. With each missed one put at a band edge, it was off by 19% of the gap on average, and a guess of mid-gap by 28%. That leaves out 82 more, which it hadn't settled or hadn't been run for. Of the 17 in hosts other than Ge it missed 3, and was off by 14%, against that guess's 25%."}, "notes": ["An element's sites are numbered in the order in which the structure lists them.", "Spin–orbit coupling is left out, though it is strong in the 5d shell of Re, so any level or spin that involves that shell is less sure.", "The remaining notes are on the crystal's structure and ground state.", "The gap in r²SCAN is typically 20 to 30% too narrow, by our tests."], "caution": "Some of these results are doubtful; see the notes after them.", "structure": {"cell": {"a": 7.752, "c": 5.62}, "sites": [["Si", "6c", 0.082, 0.5125, 0], ["Si", "6c", 0.0863, 0.8329, 0.2921], ["N", "2a", 0, 0, 0.2927], ["N", "2b", "1/3", "2/3", 0.9444], ["N", "6c", 0.0034, 0.6852, 0.0386], ["N", "6c", 0.0455, 0.3902, 0.2727]], "relaxed_in": "r²SCAN", "starting_structure": "a calculated one from the Materials Project"}, "values": {"stable_charges": null, "transition_levels": null}, "ground_state": {"method": "r²SCAN", "program": "our DFT code", "energy_above_hull_meV_per_atom": 0, "magnetic_order": "none"}, "notes_on_the_results": {"notes": ["Charges from +3 to −3 were calculated, in a supercell of 84 atoms whose images lie 9.6 Å apart. There, at one mean-value k-point, away from Γ, VASP relaxed 82 defect structures with PBEsol, and then, with r²SCAN, the best at each charge that the defect held. A relaxation stops, often at its first step in the second functional, once it is predicted to gain under 4 meV more in the first or 8 meV in the second, and that gain is counted. One that runs out of steps may have up to 50 meV left. The size correction (after Kumagai and Oba) uses a static permittivity of 7.6 to 7.8 by axis. Each of two sites of Si had its own search through the charges. The numbers here are for the site Si1, on which the defect costs least in r²SCAN, to within 0.05 eV, at a charge of 0.", "VASP then relaxed the perfect cell and seven of the defect's structures in DD-RSH-CAM, on the same lattice. The perfect cell's atoms moved by up to 0.02 Å, which gained 0.03 eV, and the defect's structures were given the same moves beforehand. The valence-band top is the perfect cell's highest level, moved by r²SCAN's step from its k-point to the true top. The gap of 7.29 eV is DD-RSH-CAM's by our DFT code on r²SCAN's structure, plus the 0.02 eV by which relaxing widened it at the cell's k-point. DD-RSH-CAM's share of exact exchange falls from 100% at short range to 25% at long range, which is the inverse of the crystal's electronic permittivity, and is half way between at 0.3 Å.", "With r²SCAN, VASP also relaxed the states that are stable or nearly so in a larger supercell, of 168 atoms whose images lie 13.4 Å apart, and corrected them likewise. That changed their energies by −0.08 eV at +3, −0.02 eV at +2, −0.02 eV at +1, −0.03 eV at 0, −0.07 eV at −1, −0.09 eV at −2 and −0.16 eV at −3. DD-RSH-CAM wasn't run in that cell, and its energies at those charges are given the same changes.", "Its levels in DD-RSH-CAM aren't settled, since not every run finished soundly.", "Counting from the valence-band top, the study from r²SCAN's energies, in HSE06's gap of 6.1 eV, has (+2/+1) at 0.72 eV; (+1/0) at 2.60 eV; (0/−1) at 3.70 eV; (−1/−3) at 5.03 eV. That puts (+2/+1) 5.42 eV, (+1/0) 3.54 eV, (0/−1) 2.44 eV and (−1/−3) 1.11 eV below HSE06's conduction-band bottom.", "These further numbers aren't settled. By DD-RSH-CAM's own states, at +2, +1, −1 and −2, (+2/+1) lies 0.80 eV above the valence-band top, (+1/−1) lies 3.56 eV above the valence-band top and (−1/−2) lies 0.48 eV below the conduction-band bottom.", "Another form of this crystal is 3 meV per atom lower, so this one may be unstable to a distortion that this supercell can't hold.", "This defect has settled charges or levels only in r²SCAN, so no other functional confirms them.", "Across a series of dopants on Si's site in this crystal, r²SCAN, HSE06 and DD-RSH-CAM mostly agree on the trend of the levels that all three give as values. Among 11 dopants, 38 pairs of those levels have the same charges and lie at least 5% of the gap apart in some functional, and all three put 37 of these pairs in the same order. That leaves out any level that one of them doesn't settle, on which they may agree less. On whether a dopant can turn positive, negative, both or neither anywhere in the gap, they agree for 6 of the 7 whose stable charges all three give."]}, "run_times": {"this_property": ["Our DFT code, r²SCAN DFPT permittivity and Born charges with their ground state (28 atoms, 36 k-points, further k-points of its own for the field's response): 18 s on 16 vCPUs (AMD EPYC).", "Our DFT code, RPA@r²SCAN dielectric matrix at one q-point with its ground state (28 atoms, 2 k-points, 1,220 empty bands, 150 eV screening cutoff): 26 s on 16 vCPUs (AMD EPYC).", "Our DFT code, DD-RSH-CAM single point (28 atoms, 24 k-points): 44 s on 16 vCPUs (AMD EPYC).", "Our DFT code, DD-RSH-CAM's screened stand-in single point with band energies (28 atoms, 24 k-points, bands at 1 k-point): 56 s on 16 vCPUs (AMD EPYC).", "Our DFT code, r²SCAN single point (28 atoms, 36 k-points): 8 s on 4 vCPUs (AMD EPYC).", "Our DFT code, HSE06 single point with band energies (28 atoms, 24 k-points, bands at 1 k-point): 51 s on 16 vCPUs (AMD EPYC).", "Our DFT code, r²SCAN single point with band energies (28 atoms, 80 k-points, bands at 4 k-points): 10 s on 4 vCPUs (AMD EPYC).", "Our DFT code, r²SCAN DFPT Γ-point phonons, permittivity and Born charges with their ground state (28 atoms, 36 k-points, further k-points of its own for the field's response): 52 s on 16 vCPUs (AMD EPYC).", "pydefect, finite-size charge corrections, 100 runs: 2 to 4 s each on 4 vCPUs, summing to 3.6 min.", "Its runs, timed or not, include those on the perfect crystal, and the semilocal search for the defect's structures."]}}